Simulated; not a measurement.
{"formula": "NaLiIn2Cl4", "space_group": "P1", "property": "effective masses", "method": {"name": "r²SCAN+rVV10 without spin–orbit coupling or phonons, as the bare bands' conductivity masses, averaged over each edge's carriers at 300 K", "program": "The DFT code and BoltzTraP2 26.3.1", "known_error": "In our tests against HSE06 with spin–orbit coupling, r²SCAN's mean masses were 8% off for the electrons of 12 semiconductors and 13% off for the holes of nine, which were mostly too light."}, "notes": ["A carrier's mass is the harmonic mean over directions.", "The distance to the next band is the least at one k-point, among the states within 0.1 eV of the edge.", "Spin–orbit coupling on its heavy atoms can change the masses markedly.", "Coordinates of k are in the reciprocal axes of the conventional cell.", "The remaining notes are on the crystal's structure and ground state.", "The gap of a halide in r²SCAN+rVV10 is typically 25 to 35% too narrow, by our tests."], "values": {"electron_mass_mₑ": 0.35, "electron_masses_by_direction_mₑ": {"at 9° from b": 0.16, "at 4° from the normal to the bc plane": 0.73, "at 9° from the normal to the ab plane": 1.0}, "electron_density_of_states_mass_mₑ": 0.47, "effective_density_of_conduction_states_at_300_K_per_cm3": 8.2e+18, "conduction_bottom_at": "zone-boundary point k = (0.5, 0, −0.5)", "distance_to_the_next_conduction_band_eV": 1.46, "hole_mass_mₑ": 0.44, "hole_masses_by_direction_mₑ": {"at 16° from b": 0.2, "at 16° from the normal to the bc plane": 0.82, "at 19° from the normal to the ab plane": 1.5}, "hole_density_of_states_mass_mₑ": 0.6, "effective_density_of_valence_states_at_300_K_per_cm3": 1.2e+19, "valence_top_at": "zone-boundary point k = (0.5, 0, −0.5)", "distance_to_the_next_valence_band_eV": 0.55}, "structure": {"cell": {"a": 6.224, "b": 6.687, "c": 6.322, "alpha": 61.79, "beta": 82.06, "gamma": 63.04}, "sites": [["Na", "1a", 0, 0, 0], ["Li", "1a", 0.2103, 0.495, 0.74], ["In", "1a", 0.575, 0.0024, 0.5102], ["In", "1a", 0.7253, 0.4959, 0.3493], ["Cl", "1a", 0.1546, 0.5313, 0.3503], ["Cl", "1a", 0.1728, 0.9011, 0.6289], ["Cl", "1a", 0.5184, 0.0673, 0.9337], ["Cl", "1a", 0.8563, 0.4676, 0.9216]], "relaxed_in": "r²SCAN+rVV10", "starting_structure": "a calculated one from the Alexandria database"}, "ground_state": {"method": "r²SCAN+rVV10", "program": "dft", "energy_above_hull_meV_per_atom": 63, "magnetic_order": "none"}, "run_times": {"this_property": ["r²SCAN+rVV10 single point with band energies, 5 runs (8 atoms, 48 k-points): from 8 s (bands at 148 k-points) to 21 s (bands at 320 k-points) on 16 vCPUs (Intel Xeon), summing to 66 s.", "BoltzTraP2, band interpolation and Boltzmann transport (8 atoms, 2 bands, 646 irreducible k-points): 9 s on 4 vCPUs (AMD EPYC).", "Together these used 18 vCPU-minutes."]}}